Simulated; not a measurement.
{"formula": "Y2Cu3Al5", "space_group": "Ibam", "property": "orbital make-up of the electronic states", "method": {"name": "r²SCAN, with Löwdin's projections of the states", "program": "our DFT code", "known_error": "In our tests on 61 crystals, our DFT code and VASP agreed within 0.05 eV on a centre and 1 point on a share nine times in ten, but another choice of orbitals often changes a share by 10 to 60% of itself, and typically moves a centre by 0.1 eV, or by 0.3 for an early metal's d and 0.7 for a metal's p."}, "notes": ["Our DFT code projects the states on free atoms' orbitals, made orthogonal by Löwdin's method, and our own script averages over energy, so counts and shares are approximate.", "A shell's centre is the mean energy of the middle 80% of its filled states, over all its element's atoms, and its marks are the means around their 10% and 90% points. Its count includes its share of the bonds, so a formally empty shell has one too.", "Energies are from the Fermi level, and states are counted down to −12 eV, or −17 for Y 4d and Al 3p. A shell may have gaps between its marks, so its centre is a mean and needn't be a level. Weight in a distant band can pull a mark far out, and the centre too.", "Densities of states are of both spins, and are converged to about 5%, except beside narrow peaks and in dips. Those at the Fermi level are averaged over about 0.1 eV, so beside a steep edge they take in its tail.", "The rest of the states lies in shells that aren't named, such as most elements' outer s, or in no orbital, as between the atoms. Most metals' empty p shells aren't projected on, so their neighbours' counts and shares take in part of that weight.", "The d shell of Y is wide enough to take in part of the neighbours' states, so its weight in the filled states and at the Fermi level can be too high."], "values": {"filled_shells": {"Y 4d": {"electrons_per_atom": 2.2, "centre_eV": -2.07, "lower_mark_eV": -5.8, "upper_mark_eV": -0.3}, "Cu 3d": {"electrons_per_atom": 9.7, "centre_eV": -3.66, "lower_mark_eV": -4.3, "upper_mark_eV": -2.8}, "Al 3p": {"electrons_per_atom": 2.4, "centre_eV": -2.97, "lower_mark_eV": -6.8, "upper_mark_eV": -0.6}}, "states_at_the_fermi_level_per_eV_per_atom": 0.32, "mean_states_per_eV_per_atom_in_ranges_from_the_fermi_level": {"−1.5 to 0 eV": 0.5, "−0.3 to 0 eV": 0.39, "0 to 0.3 eV": 0.32, "0 to 1.5 eV": 0.25}, "shares_at_the_fermi_level_percent": {"Y 4d": 42, "Al 3p": 38, "Cu 3d": 8, "the rest": 13}, "states_at_the_fermi_level_per_eV_per_atom_of_its_element": {"Y 4d": 0.67, "Cu 3d": 0.081, "Al 3p": 0.24}}, "structure": {"cell": {"a": 10.356, "b": 11.603, "c": 5.833}, "sites": [["Y", "8j", 0.2436, 0.3686, 0], ["Cu", "4a", 0, 0, 0.25], ["Cu", "8j", 0.1275, 0.6271, 0], ["Al", "4b", 0.5, 0, 0.25], ["Al", "8g", 0, 0.2472, 0.25], ["Al", "8j", 0.145, 0.1087, 0]], "relaxed_in": "r²SCAN", "starting_structure": "a calculated one from the Alexandria database"}, "ground_state": {"method": "r²SCAN", "program": "our DFT code", "energy_above_hull_meV_per_atom": 27, "magnetic_order": "none"}, "notes_on_the_results": {"notes": ["Within 1.5 eV of the Fermi level the density of states, per eV and atom and averaged over about 0.1 eV, is highest (0.60) at −1.15 eV. Within 1.5 eV of the Fermi level it is lowest (0.16) at +1.05 eV."]}, "run_times": {"this_property": ["Our DFT code, r²SCAN single point with density of states (20 atoms, 7×7×7 k-mesh, 13×13×13 k-mesh for the density of states): 64 s on 16 vCPUs (AMD EPYC)."]}}